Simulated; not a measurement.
{"fragment": "CH3O", "formula": "CH3O", "face": "MnP-type RhSi(011)", "about": "Part of a network of reactions for the thermal atomic layer deposition of RhSi on itself. The slab was cut from the crystal at rev-vdW-DF2's lattice (a = 5.570, b = 3.107, c = 6.393 Å), and is 7.0 Å thick, with its lowest 50% of atoms held and Si outermost. In rev-vdW-DF2 it had the lowest surface energy of 38 endings of 9 low-index faces that aren't polar, each in its smallest cell, at chemical potentials midway between those of the film's equilibria with its two neighbouring solids. In rev-vdW-DF2's tests of this slab with Cl, CO and an adatom, a finer k-mesh than the energies' moved an energy of adsorption by up to 0.02 eV (1.2%), and more held layers by 0.05 eV (3.8%), where the percentages are of those energies' mean size. The film is taken to be this form of the crystal, though it may grow in another, or be amorphous.", "method": "Plane-wave PAW DFT. rev-vdW-DF2 made the structures and vibrations, from starts that learned potentials proposed, and r²SCAN+rVV10, optB88-vdW and RPBE are single points on those structures. optB88-vdW is close kin to rev-vdW-DF2, so their agreement shows little, and RPBE has no dispersion, so it binds large fragments too weakly. A star marks what is adsorbed. Each fragment is alone in its cell on a clean face, where a film that grows is crowded and rough. Energies are electronic, with no zero-point energy unless they say so. The slab is Rh48Si48, with its lowest 48 atoms held, in a cell of 1.58 nm² by 25 Å, with a dipole correction. Its k-mesh is 2×2 shifted for structures and 2×2 shifted for energies, which are extrapolated from a Gaussian smearing of 0.2 eV. Each energy had a search for lower electronic states. rev-vdW-DF2's also tested for a magnet, and the other methods have spin only where it found one. Free molecules and solids were relaxed in rev-vdW-DF2 too, in cells and meshes of their own, and each method has one cutoff for them and the slab. Atoms count as bonded within 1.22 times the sum of their covalent radii plus 0.1 Å, and hollows of different stacking aren't told apart. Wavenumbers are with the slab held still, so by the reduced mass the stretch of a bond to one of its atoms is too low, by up to about half where that atom is much the lighter.", "search": "The learned potential PET-MAD relaxed 40 starts, which were made by docking it at random sites. It then tried 16 changes to the lowest. Another learned potential relaxed 96 more starts. DFT relaxed 5 of the proposed structures.", "known_errors": ["Against 9 binding energies of H, O and small molecules on Ru, Rh and Ir, derived from measurements, the mean absolute error was 0.33 eV (29% of the mean size) in rev-vdW-DF2, 0.49 (43%) in r²SCAN+rVV10, 0.33 (29%) in optB88-vdW and 0.29 (25%) in RPBE. In rev-vdW-DF2, all of them were too strong. RPBE's error is mostly that of NH₃ and two alkanes, which it binds too weakly or not at all. In rev-vdW-DF2, 7 differences between them of over 0.2 eV (0.61 on average) were 25% off, and 100% had the right sign. So rev-vdW-DF2 missed our pass mark (0.2 eV and 25%, with differences under 50% off and 85% right in sign). Trends between faces are barely tested. No measured case had a halogen, a precursor or a large ligand, or was on Mo or a compound.", "A random 75 early fragments were searched again, about three times as hard and from another seed. In rev-vdW-DF2 that found a state over 0.1 eV lower (3% of a mean formation energy) in 6 of them, by at most 0.8 eV. The larger ones among them had had about 50 to 65 starts on PET-MAD, where later ones have 112."], "first_starts_that_became_something_else_on_PET-MAD": {"HCHO* + H*": 3}, "formation_energy_eV": {"reaction": "CH4(g) + H2O(g) → CH3O* + 1.5 H2(g)", "rev-vdW-DF2": -0.18, "r²SCAN+rVV10": -0.2, "optB88-vdW": -0.3, "RPBE": 0.38, "range": "0.68 eV, 257% of their mean size (0.12 eV without RPBE)", "signs": "differ, but only by RPBE's"}, "in_rev-vdW-DF2": {"bonded": "O to 1 Si", "bonds_to_the_slab_Å": {"O5–Si(s)": [1.66]}, "own_bonds_Å": {"C1–H2": 1.1, "C1–H3": 1.1, "C1–H4": 1.1, "C1–O5": 1.43}, "bader_charge_e": -0.8, "bader_charges_e": {"C1": 0.5, "H2": 0.01, "H3": 0.01, "H4": 0.02, "O5": -1.34}, "work_function_eV": {"clean": 4.84, "with_it": 4.78}, "largest_move_of_a_slab_atom_Å": 0.25, "structure_Å": "C1 0.00 0.00 2.69; H2 0.88 0.65 2.52; H3 -0.91 0.58 2.45; H4 -0.03 -0.32 3.74; O5 0.06 -1.18 1.88; Si(s) 0.30 -1.25 0.24"}, "run_times": ["a search for a fragment's poses with the learned potential PET-MAD (101 atoms): 279 s on 16 vCPUs (AMD EPYC).", "relaxations with a learned potential, and not DFT (101 atoms): 25 s on one shared H100.", "rev-vdW-DF2 relaxation of a slab, 6 runs (96 to 101 atoms): 34 to 237 s each on 16 vCPUs (AMD EPYC, Intel Xeon).", "rev-vdW-DF2 single point on a slab, with a search for lower electronic states, 3 runs (96 to 101 atoms): 30 to 326 s each on 16 vCPUs (AMD EPYC).", "r²SCAN+rVV10 single point on a slab, with a search for lower electronic states, 2 runs (96 to 101 atoms): 138 to 173 s each on 16 vCPUs (AMD EPYC).", "optB88-vdW single point on a slab, with a search for lower electronic states, 2 runs (96 to 101 atoms): 26 to 54 s each on 16 vCPUs (AMD EPYC).", "RPBE single point on a slab, with a search for lower electronic states, 2 runs (96 to 101 atoms): 19 to 27 s each on 16 vCPUs (AMD EPYC).", "rev-vdW-DF2 force constants of an adsorbate by finite differences in the DFT code (101 atoms): 732 s on 16 vCPUs (AMD EPYC)."]}